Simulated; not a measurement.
{"series": "A molecule parts over two of the surface's atoms (the proton's relay: H₂O; the surface: hydroxylated α-Al₂O₃(0001), with 5.1 terminal OH and 5.1 bridging OH per nm²; the atoms to which its halves are drawn: Al and OH)", "what_changes": "the etchant", "about": "These values are gathered from the members' own records, and the series may have further members that aren't given here. A pair of members is compared in the methods that have both. The methods disagree on it if two put it in opposite orders, each by more than any stated margin, and it's otherwise too close to tell if one is within that margin. Signs are counted likewise. A percentage is null where the mean size is within the margin. Agreement between methods doesn't show that they're right.", "quantities": [{"quantity": "the adsorption energy, in eV", "methods_and_checks": ["Plane-wave PAW DFT on slabs in VASP 6.6.1, with no zero-point terms. A learned potential proposed the structures, r²SCAN+rVV10 converged them, and any other method is a single point on those. This sort of step hasn't been checked against measurements. Where 17 saddles from the same search were set against experiments, mostly for small molecules on silicon and metals, r²SCAN+rVV10's energy from the gas was off by 0.38 eV on average (70% of their mean size), and too low in 16. These checks, and any counts of repeated searches, are from calculations in our DFT code, another code. The quickest 26 of 28 steps that were searched afresh in both codes had the same sort of outcome, though in one a search found only a part of the path. Their r²SCAN+rVV10 barriers and other energies differed by a mean 0.018 eV (under 2%), and by at most 0.05 eV but for two reaction energies (0.13 and 0.28 eV), whose searches probably found different products. The other 2 weren't compared. RPBE has no dispersion term, so can put a state that dispersion binds, as it does a large adsorbed molecule, far too high. The methods' agreement is therefore also counted without it."], "members": [{"member": "HCl", "note": "Its own record lists a doubt. Its path starts with one bond already parted, for which no saddle was located.", "r²SCAN+rVV10": -1.4, "HSE06-D3(BJ)": -1.25, "rev-vdW-DF2": -1.23, "RPBE": -0.13}, {"member": "HF", "note": "Its own record lists a doubt. Its path starts with one bond already parted, for which no saddle was located.", "r²SCAN+rVV10": -2.02, "HSE06-D3(BJ)": -1.84, "rev-vdW-DF2": -1.86, "RPBE": -0.92}], "agreement": {"margin": 0.03, "all methods but RPBE": {"on_each_member's_sign": {"agree": 2, "disagree": 0}, "on_each_pair's_order": {"agree": 1, "disagree": 0}}, "all methods": {"on_each_member's_sign": {"agree": 2, "disagree": 0}, "on_each_pair's_order": {"agree": 1, "disagree": 0}}, "HSE06-D3(BJ) against r²SCAN+rVV10": {"on_each_member's_sign": {"agree": 2, "disagree": 0}, "on_each_pair's_order": {"agree": 1, "disagree": 0}, "mean_difference": 0.165, "mean_absolute_difference_as_percent_of_the_mean_size": 9.6, "mean_absolute_difference_in_changes_between_members_as_percent_of_their_mean_size": 4.8}, "rev-vdW-DF2 against r²SCAN+rVV10": {"on_each_member's_sign": {"agree": 2, "disagree": 0}, "on_each_pair's_order": {"agree": 1, "disagree": 0}, "mean_difference": 0.165, "mean_absolute_difference_as_percent_of_the_mean_size": 9.6, "mean_absolute_difference_in_changes_between_members_as_percent_of_their_mean_size": 1.6}, "RPBE against r²SCAN+rVV10": {"on_each_member's_sign": {"agree": 2, "disagree": 0}, "on_each_pair's_order": {"agree": 1, "disagree": 0}, "mean_difference": 1.19, "mean_absolute_difference_as_percent_of_the_mean_size": 69.3, "mean_absolute_difference_in_changes_between_members_as_percent_of_their_mean_size": 27.4}}}, {"quantity": "the reaction energy, in eV", "methods_and_checks": ["Plane-wave PAW DFT on slabs in VASP 6.6.1, with no zero-point terms. A learned potential proposed the structures, r²SCAN+rVV10 converged them, and any other method is a single point on those. This sort of step hasn't been checked against measurements. Where 17 saddles from the same search were set against experiments, mostly for small molecules on silicon and metals, r²SCAN+rVV10's energy from the gas was off by 0.38 eV on average (70% of their mean size), and too low in 16. These checks, and any counts of repeated searches, are from calculations in our DFT code, another code. The quickest 26 of 28 steps that were searched afresh in both codes had the same sort of outcome, though in one a search found only a part of the path. Their r²SCAN+rVV10 barriers and other energies differed by a mean 0.018 eV (under 2%), and by at most 0.05 eV but for two reaction energies (0.13 and 0.28 eV), whose searches probably found different products. The other 2 weren't compared. RPBE has no dispersion term, so can put a state that dispersion binds, as it does a large adsorbed molecule, far too high. The methods' agreement is therefore also counted without it."], "members": [{"member": "HCl", "note": "Its own record lists a doubt. It's to the lowest product found. The path's own is -0.23 eV in r²SCAN+rVV10.", "r²SCAN+rVV10": -0.33, "HSE06-D3(BJ)": -0.42, "rev-vdW-DF2": -0.31, "RPBE": -0.28}, {"member": "HF", "note": "Its own record lists a doubt. It's to the lowest product found. The path's own is -0.43 eV in r²SCAN+rVV10.", "r²SCAN+rVV10": -0.52, "HSE06-D3(BJ)": -0.49, "rev-vdW-DF2": -0.5, "RPBE": -0.57}], "agreement": {"margin": 0.03, "all methods but RPBE": {"on_each_member's_sign": {"agree": 2, "disagree": 0}, "on_each_pair's_order": {"agree": 1, "disagree": 0}}, "all methods": {"on_each_member's_sign": {"agree": 2, "disagree": 0}, "on_each_pair's_order": {"agree": 1, "disagree": 0}}, "HSE06-D3(BJ) against r²SCAN+rVV10": {"on_each_member's_sign": {"agree": 2, "disagree": 0}, "on_each_pair's_order": {"agree": 1, "disagree": 0}, "mean_difference": -0.03, "mean_absolute_difference_as_percent_of_the_mean_size": 14.1, "mean_absolute_difference_in_changes_between_members_as_percent_of_their_mean_size": 63.2}, "rev-vdW-DF2 against r²SCAN+rVV10": {"on_each_member's_sign": {"agree": 2, "disagree": 0}, "on_each_pair's_order": {"agree": 1, "disagree": 0}, "mean_difference": 0.02, "mean_absolute_difference_as_percent_of_the_mean_size": 4.7, "mean_absolute_difference_in_changes_between_members_as_percent_of_their_mean_size": 0.0}, "RPBE against r²SCAN+rVV10": {"on_each_member's_sign": {"agree": 2, "disagree": 0}, "on_each_pair's_order": {"agree": 1, "disagree": 0}, "mean_difference": 0.0, "mean_absolute_difference_as_percent_of_the_mean_size": 11.8, "mean_absolute_difference_in_changes_between_members_as_percent_of_their_mean_size": 52.6}}}]}